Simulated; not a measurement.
{"formula": "C17H18N2O", "space_group": "P-1", "property": "orbital make-up of the electronic states", "method": {"name": "r²SCAN+rVV10, with Löwdin's projections of the states", "program": "our DFT code", "known_error": "In our tests on 61 crystals, our DFT code and VASP agreed within 0.05 eV on a centre and 1 point on a share nine times in ten, but another choice of orbitals often changes a share by 10 to 60% of itself, and typically moves a centre by 0.1 eV, or by 0.3 for an early metal's d and 0.7 for a metal's p."}, "notes": ["Our DFT code projects the states on free atoms' orbitals, made orthogonal by Löwdin's method, and our own script averages over energy, so counts and shares are approximate.", "A shell's centre is the mean energy of the middle 80% of its filled states, over all its element's atoms, and its marks are the means around their 10% and 90% points. Its count includes its share of the bonds, so a formally empty shell has one too.", "What a shell has below the lowest energy that is counted, as in the 2s bands of N, O and F, is left out, so its count can be short.", "Energies are from the valence-band top, and states are counted down to −12 eV. A shell may have gaps between its marks, so its centre is a mean and needn't be a level. Weight in a distant band can pull a mark far out, and the centre too.", "The shares of the highest filled and the lowest empty state are means over any states that are degenerate with them. Those within 0.3 eV can differ, since a flatter band nearby can outweigh that state.", "The rest of the states lies in shells that aren't named, such as most elements' outer s, or in no orbital, as between the atoms.", "The remaining notes are on the crystal's structure and ground state.", "In a crystal of molecules, the gap in r²SCAN+rVV10 was typically 35 to 45% narrower than by G₀W₀ in our tests."], "values": {"filled_shells": {"C 2p": {"electrons_per_atom": 2.8, "centre_eV": -5.01, "lower_mark_eV": -9.0, "upper_mark_eV": -1.5}, "H 1s": {"electrons_per_atom": 0.7, "centre_eV": -5.3, "lower_mark_eV": -9.1, "upper_mark_eV": -3.2}, "O 2p": {"electrons_per_atom": 4.6, "centre_eV": -3.86, "lower_mark_eV": -7.2, "upper_mark_eV": -0.8}, "N 2p": {"electrons_per_atom": 3.5, "centre_eV": -3.79, "lower_mark_eV": -9.0, "upper_mark_eV": -0.8}}, "shares_within_0.3_eV_of_the_valence_band_top_percent": {"C 2p": 68, "N 2p": 23, "H 1s": 3, "the rest": 6}, "shares_within_0.3_eV_of_the_conduction_band_bottom_percent": {"C 2p": 71, "O 2p": 15, "N 2p": 8, "H 1s": 3, "the rest": 4}, "shares_of_the_highest_filled_state_percent": {"C 2p": 68, "N 2p": 24, "H 1s": 3, "the rest": 6}, "shares_of_the_lowest_empty_state_percent": {"C 2p": 69, "O 2p": 17, "N 2p": 7, "H 1s": 3, "the rest": 4}}, "structure": {"cell": {"a": 6.423, "b": 7.937, "c": 14.802, "alpha": 104.23, "beta": 94.86, "gamma": 109.53}, "sites": [["C", "2i", 0.0044, 0.3311, 0.1579], ["C", "2i", 0.0258, 0.29, 0.488], ["C", "2i", 0.0383, 1.0033, 0.2622], ["C", "2i", 0.0604, 0.1714, 0.1502], ["C", "2i", 0.1024, 0.454, 0.1075], ["C", "2i", 0.1099, 0.1323, 0.6951], ["C", "2i", 0.141, 0.2694, 0.5747], ["C", "2i", 0.1553, 0.6329, 0.7789], ["C", "2i", 0.2097, 0.1345, 0.0909], ["C", "2i", 0.2243, 0.8028, 0.5377], ["C", "2i", 0.2497, 0.4191, 0.0484], ["C", "2i", 0.2649, 0.9618, 0.0775], ["C", "2i", 0.2836, 0.0838, 0.3031], ["C", "2i", 0.3006, 0.26, 0.0402], ["C", "2i", 0.3399, 0.2253, 0.7324], ["C", "2i", 0.3715, 0.3651, 0.6059], ["C", "2i", 0.4717, 0.3425, 0.6867], ["H", "2i", 0.0588, 0.5766, 0.1137], ["H", "2i", 0.0808, 0.5976, 0.7042], ["H", "2i", 0.1259, 0.8463, 0.0863], ["H", "2i", 0.204, 0.5194, 0.7898], ["H", "2i", 0.2792, 0.9492, 0.539], ["H", "2i", 0.2806, 0.7886, 0.6059], ["H", "2i", 0.2992, 0.9187, 0.0063], ["H", "2i", 0.3087, 0.1288, 0.3802], ["H", "2i", 0.3065, 0.7582, 0.7927], ["H", "2i", 0.2988, 0.7351, 0.4832], ["H", "2i", 0.319, 0.5128, 0.007], ["H", "2i", 0.3708, 0.2008, 0.2772], ["H", "2i", 0.357, -0.0234, 0.2845], ["H", "2i", 0.3501, 0.5831, 0.2859], ["H", "2i", 0.4088, 0.2276, -0.0083], ["H", "2i", 0.4139, 0.9846, 0.1279], ["H", "2i", 0.4095, 0.2041, 0.796], ["H", "2i", 0.4686, 0.4557, 0.5682], ["O", "2i", 0.1363, 0.3814, 0.4413], ["N", "2i", 0.0125, 0.1562, 0.6184], ["N", "2i", 0.057, 0.9547, 0.8038]], "relaxed_in": "r²SCAN+rVV10", "starting_structure": "a measured one from the Crystallography Open Database"}, "ground_state": {"method": "r²SCAN+rVV10", "program": "our DFT code", "energy_above_hull_meV_per_atom": 165, "magnetic_order": "none"}, "notes_on_the_results": {"notes": ["The remaining notes are on the crystal's structure and ground state.", "Its volume ends 8% smaller and its cell's c ends 8% shorter than in the measured structure from which it began. The calculation leaves out thermal and zero-point expansion."]}, "run_times": {"this_property": ["Our DFT code, r²SCAN+rVV10 single point with density of states (76 atoms, 60 k-points, 320-point k-mesh for the density of states): 6.8 min on 16 vCPUs (Intel Xeon)."]}}